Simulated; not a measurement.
{"formula": "Pb2PtF8", "space_group": "C2/m", "property": "electric field gradients and quadrupole couplings", "method": {"name": "r²SCAN", "program": "dft", "known_error": "In our tests on 74 crystals, 83 quadrupole couplings of various elements lay typically 10% from the measured ones, and within 25% four times in five, though small ones can be far off."}, "notes": ["The gradients are for atoms at rest. Vzz is the tensor's principal value of largest size. A site's number counts its element's sites in the structure's order.", "Spin–orbit coupling is left out, which can move the gradients at and beside Pb and Pt. In our tests it moved some heavy elements' by next to nothing, and Bi's in Bi₂Se₃ by over half.", "We haven't compared a gradient at Pb with measurement, so the known error doesn't cover it.", "The remaining notes are on the crystal's structure and ground state.", "In our tests on compounds of Rh, Ir, Pd, Pt or Au with oxygen or a halogen, the gap in r²SCAN was typically 30 to 50% narrower than HSE06's, which may itself be too wide."], "caution": "The crystal's structure or ground state is in some doubt; see the notes after the results.", "values": {"sites": {"Pb": {"Vzz_1e21_V_per_m2": 18.1, "asymmetry": 0.74}, "Pt": {"Vzz_1e21_V_per_m2": null}, "F1": {"Vzz_1e21_V_per_m2": 23.1, "asymmetry": 0.01, "Vzz_axis": "towards a neighbouring Pt"}, "F2": {"Vzz_1e21_V_per_m2": -4.62, "asymmetry": 0.43, "Vzz_axis": "along b"}, "F3": {"Vzz_1e21_V_per_m2": 21.5, "asymmetry": 0.17, "Vzz_axis": "towards a neighbouring Pt"}}}, "structure": {"cell": {"a": 11.627, "b": 7.627, "c": 4.756, "beta": 122.13}, "sites": [["Pb", "4i", 0.3427, 0, 0.0271], ["Pt", "2a", 0, 0, 0], ["F", "4i", 0.1202, 0, 0.4784], ["F", "4i", 0.4185, 0, 0.649], ["F", "8j", 0.1195, 0.1793, 0.9965]], "relaxed_in": "r²SCAN", "starting_structure": "a calculated one from the Alexandria database"}, "ground_state": {"method": "r²SCAN", "program": "dft", "energy_above_hull_meV_per_atom": 8, "magnetic_order": "none"}, "notes_on_the_results": {"notes": ["In 10²¹ V/m², Vzz comes out as −12.9 (asymmetry 0.04) at Pt. That isn't given as a value, since it's what is left of large parts that cancel, on which our codes have disagreed.", "By Löwdin's projections, F1's p orbital along the axis of Vzz holds 1.63 electrons, and the two across it 1.97 each on average; F2's p orbital along the axis of Vzz holds 1.95 electrons, and the two across it 1.85 each on average; F3's p orbital along the axis of Vzz holds 1.66 electrons, and the two across it 1.96 each on average. These counts move charge from anions to cations, so they compare only between sites with like neighbours, and to about 0.03 electron. In our tests such counts followed large changes of a gradient, but not always those of about 10%.", "The remaining notes are on the crystal's structure and ground state.", "The crystal's relaxation moved far from the starting structure."]}, "run_times": {"this_property": ["r²SCAN single point with electric field gradients (11 atoms, 224 k-points): 25 s on 4 vCPUs (Intel Xeon).", "r²SCAN single point (11 atoms, 224 k-points): 34 s on 4 vCPUs (Intel Xeon).", "Together these used 3.9 vCPU-minutes."]}}